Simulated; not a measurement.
{"material": "amorphous SiO₂/largely crystalline HfO₂ with an oxide layer of 75% Ce and 25% Sr", "family": "dipole layers between amorphous silica and largely crystalline hafnia", "design": {"dopant": "Sr", "codopant": "Ce", "share": 75}, "added_cations_1e14_per_cm2": {"Ce": 5.44, "Sr": 1.81}, "method": "Learned potentials made this structure. NEP89 quenched the two films, and PET-MAD relaxed them, and then, with every mass set to 25 u, melted the middle of the stack at 5000 K, held it at 3200 K for 4.5 ps, cooled it to 1400 K in 9 ps and then to 100 K, and relaxed it. r²SCAN at 500 eV (PAW, Γ point, dipole correction) then relaxed it for up to 12 steps, towards 0.12 eV/Å. Atoms tagged 0 stayed where the potentials put them, and those tagged 2 moved as one body. The undoped stacks' and crystalline oxides' values were calculated beforehand in the DFT code, with the same PAW files. A threshold shift is the vacuum step of a blank, which is the same stack with a layer of HfO₂, less this stack's.", "check_against_measurements": "This method missed its check: for six elements, differences between mean shifts were 0.32 V off, where 0.25 was allowed and predicting no change gives 0.44. That supports a large change's direction, and not its size. The other quantities are unchecked. No measured shift was compared for Ce. Measured with Sr alone, in other stacks: the most negative of five caps of unknown dose (Kirsch et al., Applied Physics Letters, 2008), whose shifts were 0.25 to 0.6 V in size (Sivasubramani et al., VLSI Symposium 2007).", "limits": "There is no silicon channel, gate metal or fixed charge, and the layer was put at the interface by hand. The potentials have no explicit long-range electrostatics. PET-MAD's energies favour large dipoles more than r²SCAN's do, so it probably exaggerates differences between layers. The slab's free faces can set its gap. The melt's height is fixed by an assumed volume for each oxide, which the added thickness mostly repeats.", "note": "This is one small glass. Its step scatters from glass to glass by 0.6 to 1.2 V, depending on the layer, so only the mean of many is a prediction. A state's shares are as the DFT code divides it among the atoms, and another division would give other shares.", "zero_of_the_shifts": "The blank only adds HfO₂ to HfO₂, which should shift nothing, yet its vacuum step lies 0.26 ± 0.05 V from that of the stack with no layer, for an unknown cause. So the zero of these shifts is unsure by about that much, and those from the blank were mostly more negative than the measured ones.", "threshold_shift_of_all_cells_V": {"mean": -0.599, "standard_error": 0.063, "cells": 122, "mean_from_the_stack_with_no_layer": -0.347}, "r2SCAN": {"vacuum_step_hafnia_less_silica_eV": -1.546, "slab_gap_eV": 1.014, "highest_filled_state_shares": {"O": 0.94, "Si": 0.04, "Hf": 0.0, "Sr": 0.01, "Ce": 0.01}, "lowest_empty_state_shares": {"O": 0.04, "Si": 0.0, "Hf": 0.0, "Sr": 0.0, "Ce": 0.95}, "threshold_shift_V": 0.595, "largest_force_left_eV_per_angstrom": 0.905, "dopants": {"Ce": {"effective_coordination_number": 5.22, "oxygen_bond_angstrom": 2.249, "share_of_its_oxygens_on_Si": 0.37, "share_of_its_oxygens_on_Hf": 0.63}, "Sr": {"effective_coordination_number": 5.36, "oxygen_bond_angstrom": 2.488, "share_of_its_oxygens_on_Si": 0.64, "share_of_its_oxygens_on_Hf": 0.27}}, "Si_O_Si_bridges": 42, "oxygens_on_one_Si": 12, "O_O_bonds": 0}, "structure_from_the_learned_potentials": {"cell_angstrom": [10.5, 10.5, 29.0], "elements": "O O O O Si O O Si O O O Si O O Si O O Si O O O O O O O O O O Si O Si O Si O O Si O Si O O O O Si O Si O O Si O O Si Si Si O O Si O O O O O Si Si O Si Si O Si Si Si O O O O O O O O O O Hf Hf Hf Hf Hf O Hf O O Hf Hf O O O O O O O O Hf O O O Hf Hf O Hf O O Hf Hf O Hf O O Hf O O O O O O Hf O O Hf Hf Hf O O Hf Hf Hf O Hf O O O O O O O O O O O Sr O Ce O O O O O O O Ce Sr Ce Ce Ce O O Ce O O", "tags": "0100001010110000100011001011011001110111011010101010100011111110001101102121212122212111221212222211221212211112222121111221121121112222111112211111111111111111111111", "positions_angstrom": [[1.927, 1.31, 7.449], [7.406, 6.893, 12.098], [3.949, 4.829, 5.678], [0.362, 1.265, 5.328], [1.901, 1.433, 5.816], [4.692, 8.739, 5.194], [3.976, 4.44, 12.43], [2.369, 4.428, 5.808], [9.764, 4.704, 13.591], [0.579, 6.617, 7.252], [9.958, 2.528, 12.096], [2.672, 5.209, 11.781], [9.398, 4.539, 7.029], [5.057, 4.369, 7.878], [8.849, 8.543, 5.873], [2.846, 0.21, 5.302], [0.569, 9.626, 11.761], [0.757, 1.27, 8.565], [10.086, 7.746, 5.152], [2.122, 8.178, 5.673], [1.94, 1.661, 11.561], [7.457, 3.555, 12.95], [7.41, 8.107, 5.24], [7.438, 3.297, 8.254], [5.404, 2.39, 9.669], [5.612, 6.641, 6.487], [4.73, 7.824, 9.211], [2.613, 8.549, 10.583], [5.364, 5.053, 6.448], [0.436, 0.549, 14.126], [3.15, 1.293, 12.548], [6.166, 9.104, 7.312], [8.04, 3.655, 6.777], [1.439, 4.183, 11.503], [0.275, 5.139, 9.376], [9.137, 8.015, 9.024], [9.86, 1.13, 7.761], [0.822, 2.732, 11.172], [4.536, 1.164, 11.8], [0.536, 2.5, 9.597], [2.357, 2.89, 5.254], [8.41, 8.724, 10.328], [9.6, 5.706, 10.321], [6.804, 4.389, 5.966], [1.123, 9.85, 13.283], [1.598, 4.3, 7.263], [4.676, 7.313, 11.862], [5.981, 8.136, 6.004], [7.039, 0.804, 11.225], [1.528, 5.65, 5.053], [5.644, 1.036, 10.558], [9.491, 1.085, 6.174], [6.034, 3.7, 9.002], [8.904, 10.156, 5.722], [3.611, 9.394, 7.5], [0.962, 7.053, 5.734], [8.978, 8.721, 13.088], [0.212, 8.25, 9.384], [8.67, 6.468, 9.247], [1.228, 0.031, 9.445], [6.172, 4.82, 10.165], [8.615, 7.924, 11.774], [3.824, 7.44, 10.5], [8.875, 8.168, 7.448], [4.966, 9.235, 8.391], [0.256, 5.11, 7.767], [3.044, 5.985, 10.402], [8.972, 3.819, 12.509], [3.306, 9.262, 5.9], [1.165, 9.192, 10.3], [5.172, 10.372, 9.493], [8.444, 2.309, 5.954], [2.513, 6.521, 23.885], [2.627, 5.145, 20.222], [2.509, 1.272, 23.888], [2.51, 10.485, 20.24], [6.011, 8.961, 23.944], [2.255, 2.39, 19.51], [4.258, 1.311, 21.934], [4.947, 6.2, 14.955], [9.512, 5.15, 22.414], [4.261, 2.565, 23.518], [0.762, 7.813, 23.515], [1.812, 1.581, 15.415], [7.76, 7.814, 23.515], [2.733, 10.303, 13.109], [0.792, 6.266, 19.667], [5.948, 5.47, 20.269], [7.76, 1.314, 21.933], [0.761, 2.563, 23.516], [0.688, 1.048, 19.719], [2.512, 8.962, 23.947], [7.175, 6.431, 17.861], [0.763, 4.035, 22.127], [0.757, 1.313, 21.932], [2.512, 3.713, 23.945], [9.51, 6.518, 23.886], [7.758, 6.564, 21.931], [2.219, 6.14, 13.039], [2.968, 3.88, 18.368], [6.009, 6.52, 23.885], [9.511, 3.709, 23.939], [9.529, 6.281, 15.932], [2.514, 10.4, 22.419], [8.73, 7.754, 17.245], [6.011, 1.272, 23.888], [6.011, 5.15, 22.414], [3.559, 7.9, 16.504], [9.504, 5.315, 20.246], [10.339, 4.442, 16.592], [4.119, 1.26, 19.766], [7.761, 9.287, 22.128], [6.011, 10.4, 22.418], [9.512, 8.958, 23.939], [6.012, 3.712, 23.942], [7.908, 1.316, 19.805], [4.259, 6.562, 21.928], [9.505, 0.132, 20.425], [5.063, 8.012, 18.825], [8.48, 4.235, 17.449], [7.26, 3.151, 19.515], [4.261, 4.035, 22.128], [4.261, 7.812, 23.516], [4.189, 5.543, 17.991], [0.989, 4.806, 18.194], [7.762, 2.565, 23.516], [5.296, 6.919, 16.816], [6.191, 9.607, 18.243], [4.261, 9.285, 22.129], [6.036, 0.255, 20.216], [7.733, 5.05, 19.32], [4.206, 6.524, 19.837], [9.513, 10.4, 22.416], [0.765, 9.286, 22.129], [2.512, 5.15, 22.415], [7.761, 4.036, 22.126], [8.15, 9.284, 18.478], [4.666, 2.824, 18.65], [6.382, 8.594, 16.512], [2.994, 2.258, 13.875], [2.394, 7.57, 19.463], [9.512, 1.268, 23.888], [0.76, 6.561, 21.931], [9.604, 1.92, 18.737], [7.092, 0.987, 17.905], [4.34, 0.077, 18.175], [3.769, 8.203, 13.979], [8.826, 4.52, 11.04], [6.677, 2.896, 16.836], [7.898, 1.696, 15.538], [0.745, 10.475, 18.042], [5.249, 3.594, 15.563], [9.331, 9.196, 16.003], [2.575, 10.47, 16.059], [2.68, 3.123, 16.526], [1.285, 8.48, 14.113], [2.577, 9.195, 17.848], [8.358, 0.652, 13.11], [3.474, 4.531, 14.801], [9.298, 0.585, 16.812], [0.144, 6.624, 14.042], [9.922, 6.817, 11.514], [1.367, 5.185, 15.356], [6.104, 5.296, 12.154], [10.285, 7.378, 18.412], [0.108, 2.472, 16.101]]}, "structure_after_r2SCAN": {"cell_angstrom": [10.5, 10.5, 29.0], "elements": "O O O O Si O O Si O O O Si O O Si O O Si O O O O O O O O O O Si O Si O Si O O Si O Si O O O O Si O Si O O Si O O Si Si Si O O Si O O O O O Si Si O Si Si O Si Si Si O O O O O O O O O O Hf Hf Hf Hf Hf O Hf O O Hf Hf O O O O O O O O Hf O O O Hf Hf O Hf O O Hf Hf O Hf O O Hf O O O O O O Hf O O Hf Hf Hf O O Hf Hf Hf O Hf O O O O O O O O O O O Sr O Ce O O O O O O O Ce Sr Ce Ce Ce O O Ce O O", "tags": "0100001010110000100011001011011001110111011010101010100011111110001101102121212122212111221212222211221212211112222121111221121121112222111112211111111111111111111111", "positions_angstrom": [[1.927, 1.31, 7.449], [7.471, 6.822, 12.197], [3.949, 4.829, 5.678], [0.362, 1.265, 5.328], [1.901, 1.433, 5.816], [4.692, 8.739, 5.194], [3.974, 4.242, 12.322], [2.369, 4.428, 5.808], [9.784, 4.451, 13.701], [0.579, 6.617, 7.252], [10.018, 2.407, 12.08], [2.724, 5.107, 11.693], [9.398, 4.539, 7.029], [5.057, 4.369, 7.878], [8.849, 8.543, 5.873], [2.846, 0.21, 5.302], [0.577, 9.494, 11.705], [0.757, 1.27, 8.565], [10.086, 7.746, 5.152], [2.122, 8.178, 5.673], [2.032, 1.63, 11.514], [7.478, 3.418, 12.905], [7.41, 8.107, 5.24], [7.438, 3.297, 8.254], [5.33, 2.426, 9.638], [5.612, 6.641, 6.487], [4.776, 7.798, 9.169], [2.62, 8.439, 10.474], [5.364, 5.053, 6.448], [0.58, 0.245, 14.182], [3.223, 1.122, 12.455], [6.166, 9.104, 7.312], [8.04, 3.655, 6.777], [1.419, 4.142, 11.515], [0.292, 5.118, 9.373], [9.12, 7.964, 9.022], [9.86, 1.13, 7.761], [0.873, 2.67, 11.164], [4.646, 1.063, 11.774], [0.567, 2.494, 9.595], [2.357, 2.89, 5.254], [8.425, 8.644, 10.367], [9.607, 5.638, 10.318], [6.804, 4.389, 5.966], [1.206, 9.622, 13.193], [1.598, 4.3, 7.263], [4.711, 7.195, 11.765], [5.981, 8.136, 6.004], [7.128, 0.861, 10.954], [1.528, 5.65, 5.053], [5.664, 1.059, 10.454], [9.491, 1.085, 6.174], [6.039, 3.719, 9.002], [8.904, 10.156, 5.722], [3.611, 9.394, 7.5], [0.962, 7.053, 5.734], [9.049, 8.674, 13.088], [0.199, 8.174, 9.357], [8.658, 6.412, 9.265], [1.178, -0.004, 9.433], [6.229, 4.805, 10.187], [8.661, 7.838, 11.805], [3.849, 7.341, 10.412], [8.875, 8.168, 7.448], [4.966, 9.235, 8.391], [0.256, 5.11, 7.767], [3.083, 5.874, 10.31], [9.003, 3.677, 12.521], [3.306, 9.262, 5.9], [1.183, 9.115, 10.224], [5.127, 10.386, 9.461], [8.444, 2.309, 5.954], [2.713, 5.923, 23.519], [2.828, 4.641, 19.901], [2.709, 0.673, 23.522], [2.66, 9.91, 19.828], [6.211, 8.363, 23.578], [2.446, 1.917, 19.317], [4.458, 0.713, 21.568], [5.204, 5.862, 14.483], [9.712, 4.552, 22.048], [4.461, 1.966, 23.152], [0.962, 7.215, 23.149], [2.128, 1.04, 15.473], [7.96, 7.216, 23.149], [2.778, 10.102, 12.879], [0.964, 5.778, 19.374], [6.118, 4.845, 19.922], [7.96, 0.716, 21.567], [0.961, 1.965, 23.15], [0.918, 0.561, 19.329], [2.712, 8.363, 23.581], [7.376, 5.814, 17.625], [0.963, 3.437, 21.761], [0.957, 0.714, 21.566], [2.711, 3.114, 23.579], [9.71, 5.92, 23.52], [7.958, 5.965, 21.565], [2.327, 6.053, 12.951], [3.146, 3.409, 18.174], [6.209, 5.922, 23.52], [9.711, 3.111, 23.573], [9.735, 6.018, 15.844], [2.713, 9.802, 22.053], [8.832, 7.38, 17.206], [6.211, 0.673, 23.522], [6.211, 4.552, 22.049], [3.815, 7.257, 16.226], [9.719, 4.691, 19.898], [10.455, 4.07, 16.28], [4.283, 0.714, 19.454], [7.961, 8.688, 21.762], [6.211, 9.802, 22.052], [9.712, 8.36, 23.573], [6.212, 3.114, 23.576], [8.134, 0.517, 19.397], [4.459, 5.963, 21.563], [9.821, -0.485, 20.042], [5.255, 7.465, 18.454], [8.657, 3.665, 17.143], [7.47, 2.45, 19.119], [4.461, 3.436, 21.762], [4.461, 7.214, 23.15], [4.391, 5.007, 17.679], [1.16, 4.371, 17.867], [7.961, 1.966, 23.15], [5.599, 6.275, 16.477], [6.266, 9.104, 17.872], [4.461, 8.686, 21.763], [6.154, -0.298, 19.842], [7.926, 4.38, 19.064], [4.421, 6.01, 19.492], [9.713, 9.801, 22.05], [0.965, 8.688, 21.763], [2.711, 4.551, 22.049], [7.96, 3.438, 21.761], [8.103, 8.776, 18.543], [4.835, 2.294, 18.368], [6.719, 7.964, 16.256], [3.138, 1.953, 13.864], [2.611, 7.029, 19.046], [9.711, 0.669, 23.522], [0.96, 5.962, 21.565], [9.774, 1.3, 18.371], [7.288, 0.399, 17.434], [4.462, -0.423, 17.823], [3.93, 8.084, 13.903], [8.905, 4.44, 11.085], [6.764, 2.413, 16.662], [7.998, 1.368, 15.138], [1.28, 10.428, 17.369], [5.447, 3.588, 15.607], [9.578, 8.797, 16.035], [3.184, 9.857, 15.55], [2.924, 2.69, 16.327], [1.401, 8.25, 14.007], [2.76, 8.652, 17.434], [8.419, 0.539, 12.768], [3.543, 4.232, 14.63], [9.524, 0.36, 16.246], [0.262, 6.422, 13.947], [9.957, 6.73, 11.526], [1.566, 4.893, 15.169], [6.125, 5.234, 12.211], [10.416, 7.053, 18.357], [0.356, 2.158, 15.833]]}, "run_times": ["melt and quench of 2 cells with the learned potential PET-MAD, 64 runs (166 atoms): 2,033 to 5,588 s each on 4 vCPUs (AMD EPYC, Intel Xeon).", "r²SCAN relaxation, 128 runs (166 atoms): 487 to 14,001 s each on 16 vCPUs (AMD EPYC, Intel Xeon).", "HSE06 single point, 4 runs (166 atoms): 531 to 1,068 s each on 16 vCPUs (AMD EPYC, Intel Xeon)."]}